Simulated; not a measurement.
{"formula": "MoFeNi14", "space_group": "P4/mmm", "property": "magnetocrystalline anisotropy and orbital moments", "method": {"name": "r²SCAN with spin–orbit coupling, in the projected form, by second variation, summed by tetrahedra", "program": "dft", "known_error": "On 20 ferromagnetic metals in our tests, given their measured structures and orders, it had the measured easy direction for 16 and the anisotropy constant within a factor of two for 10, but another order can reverse its sign. r²SCAN has no unique form for spins that can tilt. On 60 random magnets with small cells, in the DFT code but with smearing, older PAW data and coarser k-meshes, the spin–orbit part in its multicollinear form, which we trust less, differed from the projected form's by a median of 21%, and had the other sign for 6. In the projected form, second variation came within 10% of self-consistent runs for 56 of the 58 of those that had both."}, "notes": ["The anisotropy field is 2K/M, the magnetic hardness is √(K/μ₀M²), and the bound on the energy product is for a coercivity as large as that field.", "The anisotropy is for 0 K, and includes the dipolar energy. We haven't tested the orbital moments against measurements.", "An element's sites are numbered as they come in the structure.", "The remaining notes are on the crystal's structure and ground state.", "r²SCAN puts the magnetic metals Cr, Fe and Co too low in energy beside many of their compounds, so one that has been made can seem unstable, most of all where that element is among its competing phases.", "r²SCAN can give a metal moments that are too large, or that the real one lacks, and can choose the wrong order."], "values": {"anisotropy_constant_MJ_per_m3": 0.56, "anisotropy_energy_meV_per_magnetic_atom": 0.047, "easy_axis": "c", "direction_is_clear_of_the_k_point_error": true, "anisotropy_field_T": 1.9, "magnetic_hardness_parameter": 1.15, "bound_on_the_energy_product_kJ_per_m3": 107, "spin_magnetisation_T": 0.73, "orbital_moments_μB": {"spins along c": {"Mo": 0.002, "Fe": 0.054, "Ni1": 0.084, "Ni2": 0.081, "Ni3": 0.04, "Ni4": 0.019, "Ni5": 0.037}, "spins along a": {"Mo": 0.005, "Fe": 0.052, "Ni1": 0.085, "Ni2": 0.07, "Ni3": 0.045, "Ni4": 0.019, "Ni5": 0.032}}}, "structure": {"cell": {"a": 4.985, "c": 7.01}, "sites": [["Mo", "1a", 0, 0, 0], ["Fe", "1c", 0.5, 0.5, 0], ["Ni", "1b", 0, 0, 0.5], ["Ni", "1d", 0.5, 0.5, 0.5], ["Ni", "2e", 0, 0.5, 0.5], ["Ni", "2f", 0, 0.5, 0], ["Ni", "8r", 0.2515, 0.2515, 0.2534]], "relaxed_in": "r²SCAN", "starting_structure": "a calculated one from the Alexandria database"}, "ground_state": {"method": "r²SCAN", "program": "dft", "energy_above_hull_meV_per_atom": 43, "magnetic_order": "ferromagnetic"}, "notes_on_the_results": {"notes": ["Spin–orbit coupling is added to the collinear state by second variation. In r²SCAN the spin moments within atomic spheres are Mo 0.06, Fe 3.28, Ni1 0.90, Ni2 0.73, Ni3 0.74, Ni4 0.40, Ni5 0.57 μB. The magnetic atoms are taken to be those of Fe, Ni1, Ni2, Ni3 and Ni5.", "The easy axis is c. Spins at right angles to it, along a, cost 0.047 meV per magnetic atom more, so K = 0.56 MJ/m³, to within about 0.11 from the k-points and how they are summed.", "In meV per magnetic atom, the energy along a less that along c is made of +0.0280 from spin–orbit coupling in second variation with smearing, +0.0180 from removing the smearing and +0.0008 from the dipolar fields between the atoms (without a sample's shape). Half the change in each element's spin–orbit energy is Mo −0.0007, Fe +0.0024, Ni +0.0251. That splits what two elements cause together equally between them, and would add up to the first part if second order were exact. The shares leave out what removing the smearing adds, so they are at best a rough guide to which element causes the anisotropy.", "Orbital moments are means over a site's atoms, projected on orthogonalised (Löwdin) atomic orbitals, in second variation, and positive where parallel to the atom's spin.", "The dipolar part is summed over the spin density of the run without spin–orbit coupling. It leaves out each atom's field on itself, taking an atom to be all the points that lie nearest to it.", "In its projected form, r²SCAN sees the spin density only along the direction that is being tested, so a tilt of the spins away from that direction has no exchange field.", "By the DFT code's own check, the state without spin–orbit coupling may be unstable. No lower one was sought, and it could have another anisotropy.", "The finest k-mesh has 5,832 points. The directions' energies are summed on it by tetrahedra, which have no smearing but converge more slowly with the k-mesh. The density, the spin and orbital moments and the elements' shares have a Gaussian smearing of 0.1 eV. The PAW data and the cutoff, of 561 eV, are the defaults of the DFT code."]}, "run_times": {"this_property": ["r²SCAN single point (16 atoms, 216 k-points, spin-polarised): 27 s on 8 vCPUs (Intel Xeon).", "NumPy and SciPy, dipolar sum over the spin density: 7 s on 8 vCPUs (Intel Xeon).", "r²SCAN single point with force-theorem magnetic anisotropy, continued from the converged state, 2 runs (16 atoms, 216 k-points, spin-polarised): 4.0 min (1,728-point k-mesh for the non-self-consistent bands) and 9.3 min (5,832-point k-mesh for the non-self-consistent bands) on 8 vCPUs (Intel Xeon).", "Together these used 1.8 vCPU-hours."]}}